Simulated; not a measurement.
{"material": "amorphous Si₈₆Ba₁₄ oxynitride with 57% N", "family": "silicate glasses and oxynitrides", "design": {"base": "Si", "second": "Ba", "second_percent": 14, "third": null, "third_percent": 0, "fourth": null, "fourth_percent": 0, "nitrogen": 57}, "nominal_atomic_percent": {"Ba": 5.72, "N": 33.71, "O": 25.43, "Si": 35.14}, "method": "One cell of this glass, which learned potentials quenched from the melt and DFT then relaxed. One cell's values scatter about the glass's. Springs kept the hot anions from pairing. So fast a quench leaves more disorder than a real glass has, and the composition may really crystallise or unmix. VASP then calculated the cells in r²SCAN+rVV10 at one k-point, without spin. A cell counts as relaxed if no force is over 0.15 eV/Å. A learned potential proposes how the ions follow a strain or a field, and directions in which it slides are pinned. That can leave one cell's modulus a fifth too high. The moduli are Voigt's averages, an upper bound. Neighbours are counted within 1.32 times the cation's usual distance to its three nearest anions, and their means are over the cations. The mean bond length averages each kind of bond's median. The formation energy is from the elements' crystals and molecules, whose runs had their own cutoff and k-meshes, with no correction. The electrons' responses are plain r²SCAN's. The spectrum is of independent electrons on a finer mesh, with the empty bands raised by HSE06's shift. Tauc's line is fitted where α is 30,000 to 200,000 per cm, and no gap is given where it ends well below the cells' lowest transitions. The index is at 633 nm, from ε∞ in a finite field, with that spectrum's dispersion.", "check_against_measurements": {"summary": "Against measurements on dense films and bulk glasses of oxides and oxynitrides, this method's mean error, and its root-mean-square error in a change, were: density 1% low and 5% (45 cases); Young's modulus 18% low and 21% (29 cases); index 1% high and 3% (34 cases); dielectric constant κ 3% low and 37% (76 cases); Tauc gap 13% low and 23% (31 cases, and 1 with no value). Over amorphous materials of all sorts, they were 1% high and 2% for 50 bond lengths, and 1% high and 13% for 53 coordination numbers. No formation energy or thermal conductivity was compared.", "properties": {"density": {"bar": "met", "least_change_taken_as_resolved": "12%"}, "Young's modulus": {"bar": "missed, with an error in a change of 21% (23% among films), against a bar of 11% and 64% for predicting no change", "least_change_taken_as_resolved": "26%"}, "refractive index": {"bar": "missed, with an error in a change of 4.1% among films, against a bar of 3.5% and 19% for predicting no change", "least_change_taken_as_resolved": "7%"}, "dielectric constant κ": {"bar": "missed, with an error in a change of 37% (45% among films), against a bar of 15% and 90% for predicting no change", "least_change_taken_as_resolved": "45%"}, "Tauc gap": {"bar": "missed, with an error in a change of 23%, against a bar of 9% and 39% for predicting no change", "least_change_taken_as_resolved": "26%"}, "mean bond length": {"bar": "missed, with an error in a change of 2.7% among films, against a bar of 2% and 22% for predicting no change", "least_change_taken_as_resolved": "4%"}, "mean coordination number": {"bar": "missed, with an error in a change of 13% (15% among films), against a bar of 10% and 69% for predicting no change", "least_change_taken_as_resolved": "17%"}}}, "atoms_in_the_cell": {"Ba": 6, "N": 34, "O": 25, "Si": 35}, "density_g_per_cm3": 3.285, "youngs_modulus_gpa": 118.057, "mean_coordination": 4.585, "mean_bond_length_angstrom": 2.038, "formation_energy_ev_per_atom": -1.857, "static_dielectric_constant": 8.847, "refractive_index": 1.822, "tauc_gap_ev": 4.344, "bulk_modulus_gpa": 84.424, "shear_modulus_gpa": 46.592, "electronic_dielectric_constant": 3.233, "hse06_gap_between_levels_at_gamma_ev": 3.411, "failures": [], "structure_from_the_learned_potential": {"cubic_cell_side_angstrom": 11.091, "positions_angstrom": {"Ba": [[10.304, 1.205, 6.947], [6.339, 7.847, 7.456], [8.881, 10.449, 2.047], [4.126, 5.034, 9.592], [1.594, 10.656, 4.561], [1.178, 8.174, 11.007]], "N": [[2.151, 1.575, 6.508], [4.715, 10.921, 0.094], [6.531, 10.985, 5.079], [0.985, 1.636, 2.083], [8.988, 4.342, 6.847], [3.252, 2.073, 0.982], [6.016, 5.097, 6.963], [3.923, 8.781, 9.121], [8.272, 4.254, 4.285], [5.474, 5.355, 4.334], [3.713, 6.449, 5.72], [2.756, 6.005, 0.636], [9.703, 3.451, 1.892], [10.101, 2.93, 9.194], [7.858, 1.301, 9.217], [5.309, 2.56, 10.153], [8.116, 1.653, 3.221], [7.524, 3.91, 8.783], [3.419, 0.382, 8.845], [7.69, 8.997, 4.455], [1.761, 3.749, 8.382], [9.803, 7.862, 10.872], [1.693, 4.247, 2.769], [8.285, 5.618, 0.508], [1.245, 9.755, 8.654], [0.838, 3.277, 0.115], [8.23, 10.333, 7.23], [3.013, 10.647, 2.389], [10.737, 5.432, 4.548], [7.689, 7.281, 9.487], [3.516, 6.723, 2.913], [5.585, 6.243, 0.853], [9.957, 1.072, 0.294], [7.498, 6.61, 2.935]], "O": [[0.878, 1.336, 9.158], [9.968, 7.924, 3.697], [6.922, 3.927, 2.219], [4.039, 8.516, 1.022], [0.882, 6.812, 2.561], [1.213, 7.621, 5.068], [1.426, 3.929, 5.563], [5.969, 10.452, 8.732], [7.978, 2.895, 11.055], [8.53, 6.648, 5.45], [3.764, 3.821, 6.48], [2.047, 7.234, 7.762], [1.788, 10.944, 11.076], [8.197, 10.057, 10.036], [5.621, 2.299, 4.159], [5.704, 10.002, 2.584], [5.124, 8.337, 4.483], [10.595, 2.803, 4.281], [9.896, 5.515, 9.26], [9.569, 10.871, 4.942], [7.453, 8.376, 0.883], [4.839, 1.157, 6.589], [2.875, 9.042, 6.442], [5.868, 1.609, 1.586], [7.026, 2.447, 6.385]], "Si": [[6.611, 2.217, 2.845], [1.931, 3.06, 1.471], [2.549, 8.833, 8.151], [7.213, 3.96, 7.09], [0.629, 4.044, 4.188], [8.161, 10.346, 5.548], [0.151, 6.952, 3.994], [9.169, 1.83, 10.174], [9.215, 4.24, 8.55], [8.28, 8.521, 10.485], [6.035, 1.463, 5.527], [8.398, 7.536, 4.067], [6.117, 9.602, 4.103], [9.023, 6.473, 10.241], [4.552, 10.291, 9.552], [2.425, 7.444, 6.183], [2.194, 5.85, 2.224], [6.875, 2.653, 9.712], [7.104, 6.772, 1.192], [9.141, 2.944, 3.471], [3.458, 1.052, 7.343], [10.795, 2.286, 1.077], [4.729, 5.022, 5.932], [4.367, 10.008, 1.562], [4.138, 6.888, 1.268], [6.955, 5.091, 3.549], [1.766, 0.029, 9.435], [0.777, 2.972, 9.49], [2.219, 3.295, 6.828], [8.317, 4.073, 1.092], [9.232, 5.158, 5.382], [4.507, 6.816, 4.226], [4.79, 1.589, 0.333], [7.57, 10.787, 8.693], [2.26, 0.646, 1.366]]}}, "structure_relaxed_by_dft": {"cubic_cell_side_angstrom": 11.069, "positions_angstrom": {"Ba": [[10.273, 1.263, 6.929], [6.315, 7.871, 7.416], [8.775, 10.444, 2.018], [4.179, 5.01, 9.544], [1.491, 10.636, 4.552], [1.183, 8.113, 10.938]], "N": [[2.123, 1.575, 6.501], [4.713, 10.887, 0.099], [6.534, 10.968, 5.076], [0.993, 1.615, 2.099], [8.977, 4.341, 6.839], [3.264, 2.047, 1.005], [5.998, 5.118, 6.96], [3.926, 8.761, 9.08], [8.258, 4.252, 4.286], [5.456, 5.335, 4.322], [3.691, 6.425, 5.698], [2.759, 5.962, 0.621], [9.69, 3.432, 1.899], [10.089, 2.942, 9.199], [7.855, 1.308, 9.195], [5.3, 2.546, 10.131], [8.097, 1.654, 3.255], [7.503, 3.923, 8.773], [3.407, 0.395, 8.848], [7.681, 8.985, 4.444], [1.776, 3.749, 8.381], [9.772, 7.872, 10.849], [1.707, 4.231, 2.776], [8.274, 5.609, 0.505], [1.241, 9.739, 8.624], [0.855, 3.261, 0.133], [8.233, 10.313, 7.219], [2.997, 10.58, 2.39], [10.713, 5.426, 4.518], [7.673, 7.272, 9.451], [3.504, 6.717, 2.894], [5.578, 6.192, 0.847], [9.944, 1.056, 0.298], [7.481, 6.598, 2.934]], "O": [[0.865, 1.339, 9.15], [9.953, 7.925, 3.667], [6.915, 3.916, 2.221], [4.045, 8.478, 0.983], [0.877, 6.792, 2.524], [1.207, 7.612, 5.036], [1.425, 3.954, 5.572], [5.953, 10.451, 8.697], [7.97, 2.893, 11.037], [8.52, 6.648, 5.444], [3.772, 3.799, 6.475], [2.033, 7.223, 7.738], [1.778, 10.905, 11.061], [8.148, 10.054, 10.038], [5.589, 2.295, 4.151], [5.689, 9.971, 2.581], [5.126, 8.309, 4.483], [10.579, 2.797, 4.297], [9.888, 5.521, 9.245], [9.585, 10.839, 4.924], [7.408, 8.358, 0.878], [4.806, 1.122, 6.563], [2.869, 9.029, 6.406], [5.887, 1.598, 1.579], [6.986, 2.459, 6.391]], "Si": [[6.599, 2.216, 2.851], [1.949, 3.041, 1.484], [2.545, 8.823, 8.116], [7.193, 3.977, 7.083], [0.638, 4.04, 4.187], [8.169, 10.325, 5.537], [0.15, 6.94, 3.96], [9.163, 1.825, 10.16], [9.199, 4.241, 8.542], [8.24, 8.51, 10.459], [6.01, 1.461, 5.523], [8.386, 7.527, 4.053], [6.106, 9.587, 4.106], [9.006, 6.475, 10.218], [4.544, 10.273, 9.531], [2.412, 7.426, 6.158], [2.193, 5.826, 2.207], [6.867, 2.655, 9.694], [7.087, 6.75, 1.198], [9.126, 2.94, 3.48], [3.429, 1.034, 7.329], [10.783, 2.265, 1.09], [4.719, 5.009, 5.916], [4.354, 9.963, 1.554], [4.133, 6.853, 1.248], [6.942, 5.081, 3.55], [1.755, 0.03, 9.418], [0.785, 2.977, 9.49], [2.217, 3.289, 6.82], [8.317, 4.069, 1.098], [9.223, 5.157, 5.374], [4.491, 6.798, 4.209], [4.792, 1.574, 0.338], [7.558, 10.777, 8.671], [2.259, 0.619, 1.378]]}}, "run_times": ["melt and quench on the learned potential PET-MAD-S 1.6 (with VASP's single points, to correct its pressure), 6 runs (100 to 103 atoms): 7,738 to 10,565 s each on 4 vCPUs (AMD EPYC).", "r²SCAN+rVV10 relaxation in VASP, 6 runs (100 to 103 atoms): 206 to 799 s each on 16 vCPUs (AMD EPYC, Intel Xeon).", "r²SCAN response to a field in VASP, 4 runs (100 to 103 atoms): 1,222 to 1,851 s each on 16 vCPUs (AMD EPYC).", "r²SCAN+rVV10 force constants in VASP, 4 runs (100 to 103 atoms): 320 to 706 s each on 16 vCPUs (AMD EPYC).", "r²SCAN+rVV10 elastic constants in VASP, 6 runs (100 to 103 atoms): 671 to 1,185 s each on 16 vCPUs (AMD EPYC, Intel Xeon).", "HSE06 levels in VASP, 4 runs (100 to 103 atoms): 178 to 261 s each on 16 vCPUs (AMD EPYC, Intel Xeon).", "r²SCAN optical spectrum in VASP, 4 runs (100 to 103 atoms): 519 to 590 s each on 16 vCPUs (AMD EPYC, Intel Xeon)."]}